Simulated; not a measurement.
{"step": "RuCl2(CO)2* → RuCl2(CO)* + CO*", "covered_by": "O*, 10 in the cell, or 9.8 a nm²", "face": "Ru(0001)", "about": "Part of a network of reactions for the thermal atomic layer deposition of Ru on itself. The slab was cut from the crystal at rev-vdW-DF2's lattice (a = 2.711, c = 4.276 Å), and is 6.4 Å thick, with its lowest 50% of atoms held. In rev-vdW-DF2's tests of this slab with Cl, CO and an adatom, a finer k-mesh than the energies' moved an energy of adsorption by up to 0.01 eV (0.5%), a wider cell (where the site was the same) by 0.01 eV (0.6%), and more held layers by 0.07 eV (3.3%), where the percentages are of those energies' mean size.", "method": "Plane-wave PAW DFT in our DFT code. rev-vdW-DF2 made the structures and vibrations, from starts that learned potentials proposed, and r²SCAN+rVV10, optB88-vdW and RPBE are single points on those structures. optB88-vdW is close kin to rev-vdW-DF2, so their agreement shows little. RPBE has no dispersion, so it binds large fragments too weakly, to the slab and to each other. A star marks what is adsorbed. Energies are electronic, with no zero-point energy unless they say so. PET-MAD ran with D3 dispersion. The slab is Ru64, with its lowest 32 atoms held, in a cell of 1.02 nm² by 25 Å, with a dipole correction. Its k-mesh is 2×2 shifted for structures and 3×3 shifted for energies, which are extrapolated from a Gaussian smearing of 0.2 eV. Each energy had a search for lower electronic states. rev-vdW-DF2's also tested for a magnet, and the other methods have spin only where it found one. In a bond or a structure the slab's atoms are marked (s) and the layer's (l), and z is from the slab's highest atom under the layer alone. Atoms count as bonded within 1.22 times the sum of their covalent radii plus 0.1 Å, and hollows of different stacking aren't told apart. Wavenumbers are with the slab held still, so by the reduced mass the stretch of a bond to one of its atoms is too low, by up to about half where that atom is much the lighter. The layer is held still too, so the stretch of a heavy atom's bond to one of its light atoms can be several times too low. The layer's copies are spectators, and whatever the equation names is added to them. Every structure has that same count, which stay whole on the slab but are arranged anew, and its energy is taken against the layer alone, as its own search arranged it, which needn't be the lowest way. What is added can squeeze the spectators into the rest of a small cell, which can cost more than on a wide face at this coverage. Only a metal atom that is added, bare or in a complex, may bond to spectators, and not if one of its ligands is their like. Any other bond to one counts as another species, and so as another step. Whether such a layer would form, or last at a process's temperature, isn't tested here. Each reactant and product is at its lowest found, in a cell of its own with the whole layer.", "the_layer_alone_in_rev-vdW-DF2": {"copies_by_their_bonds": {"O to 3 Ru": 10}}, "search": "The learned potential PET-MAD began 18 scans and 40 guesses with the bonds half made, tried tops in 80 further arrangements of the spectators, and refined the lowest. DFT tried 2 of its lowest paths, and a lower one may exist. Moves between sites, of the spectators too, are taken to be faster than the step.", "known_errors": ["Against 15 barriers of small molecules on Ru, Rh, Ir and NiAl, derived from measurements (three are those of functionals that match molecular beams, one of them RPBE), the mean absolute error was 0.41 eV (46% of the mean size) in rev-vdW-DF2, 0.50 (55%) in r²SCAN+rVV10, 0.35 (39%) in optB88-vdW and 0.16 (18%) in RPBE. On average rev-vdW-DF2 put the 7 from the gas 0.56 eV (77%) too low, the 5 splittings on the surface 0.29 eV (31%) too low and the 3 recombinations 0.28 eV (22%) too high. In rev-vdW-DF2, 29 differences between them of over 0.2 eV (0.87 on average) were 58% off, and 86% had the right sign. So rev-vdW-DF2 missed our pass mark (0.2 eV and 25%, with differences under 50% off and 85% right in sign). RPBE met it. Trends between faces are barely tested. No measured case had a halogen, a precursor or a large ligand, or was on Mo or a silicide.", "In all 26 whole reactions that were checked against tabulated enthalpies (of metal halides, carbonyls and RuO₄), all four methods put the way from the gaseous precursor to the film too far uphill, by a mean 1.6 to 1.9 eV a molecule (47% to 57% of the mean size). Their spread doesn't show this error, and how it's shared among the steps is unknown.", "That check is of clean faces. Among spectators only two values were checked, water's binding among O on Ru and CO's barrier to burning among O on Rh (with 0.44 of a layer, against the measured 0.5), and the mean absolute error was 0.18 eV (20% of the mean size) in rev-vdW-DF2, 0.33 (37%) in r²SCAN+rVV10, 0.18 (21%) in optB88-vdW and 0.27 (30%) in RPBE. These are too few for a pass.", "A lower arrangement may exist. A fragment that is no step's reactant has seldom had such a start.", "Of 161 random states and tops on covered faces, a search twice as long from another seed found one lower by over 0.1 eV for 29 (18%), by 1.12 eV at most, and only a higher one for 25. It found one for 1 of the 2 that had none.", "In 14 random cases with no spin in the narrower cells, VASP's r²SCAN+rVV10 gave the saddles' heights over their two ends within 0.008 eV of this program's on average (1.0% of their mean size), and 0.04 eV at worst."], "outcome": "The top is a saddle that was converged on DFT's forces, with a negative curvature along its mode. DFT relaxations from its two sides gave the structures before and after it. Those could stop at 0.05 eV/Å, so either may be a shelf and no true minimum.", "top_above_the_reactants_eV": {"covered": {"rev-vdW-DF2": 0.98, "r²SCAN+rVV10": 1.06, "optB88-vdW": 1.01, "RPBE": 0.98, "range": "0.08 eV, 8% of their mean size (0.08 eV without RPBE)"}, "clean": {"rev-vdW-DF2": 0.51, "r²SCAN+rVV10": 0.54, "optB88-vdW": 0.52, "RPBE": 0.52}}, "top_above_the_products_eV": {"covered": {"rev-vdW-DF2": 1.22, "r²SCAN+rVV10": 1.43, "optB88-vdW": 1.2, "RPBE": 0.98, "range": "0.45 eV, 37% of their mean size (0.23 eV without RPBE)"}, "clean": {"rev-vdW-DF2": 0.19, "r²SCAN+rVV10": 0.21, "optB88-vdW": 0.16, "RPBE": 0.26}}, "reaction_energy_eV": {"covered": {"rev-vdW-DF2": -0.24, "r²SCAN+rVV10": -0.37, "optB88-vdW": -0.19, "RPBE": 0.0, "range": "0.37 eV, 185% of their mean size (0.18 eV without RPBE)", "signs": "too near zero to tell"}, "clean": {"rev-vdW-DF2": 0.32, "r²SCAN+rVV10": 0.33, "optB88-vdW": 0.36, "RPBE": 0.26}}, "rise_of_the_top_from_the_clean_face_eV": {"rev-vdW-DF2": 2.95, "r²SCAN+rVV10": 3.0, "optB88-vdW": 2.83, "RPBE": 3.0, "range": "0.17 eV, 6% of their mean size (0.17 eV without RPBE)", "signs": "agree"}, "rates": {"about": "By transition-state theory, at kT/h over the highest in free energy of the top and the two sides, with no tunnelling, diffusion or count of equivalent paths. Where two fragments meet, a constant is per site, and is to be multiplied by both coverages. The adsorbate's atoms vibrate harmonically on a rigid slab, with imaginary modes and those under 50 cm⁻¹ raised to that, which understates the entropy of what is loosely bound. They leave out the layer's own vibrations and the entropy of its arrangements.", "°C": [200, 300, 400], "forward": {"rev-vdW-DF2_zero_point_change_to_the_top_eV": -0.04, "rev-vdW-DF2_prefactor_over_the_top_at_300_°C_per_s": "5.9e+12", "log10_rate_constant_per_s": {"rev-vdW-DF2": [2.7, 4.5, 5.8], "r²SCAN+rVV10": [1.9, 3.8, 5.2], "optB88-vdW": [2.4, 4.2, 5.5], "RPBE": [2.7, 4.5, 5.8], "range": [0.8, 0.7, 0.6], "range_without_RPBE": [0.8, 0.7, 0.6]}}, "backward": {"rev-vdW-DF2_zero_point_change_to_the_top_eV": -0.02, "rev-vdW-DF2_prefactor_over_the_top_at_300_°C_per_s": "2.9e+12", "log10_rate_constant_per_s": {"rev-vdW-DF2": [-0.4, 1.9, 3.5], "r²SCAN+rVV10": [-2.6, 0.0, 1.9], "optB88-vdW": [-0.2, 2.0, 3.6], "RPBE": [2.2, 4.0, 5.3], "range": [4.8, 4.0, 3.4], "range_without_RPBE": [2.4, 2.0, 1.7]}}}, "in_rev-vdW-DF2": {"apart": {"RuCl2(CO)2*": "Ru to 1 Ru; Cl to 1 Ru (×2)", "RuCl2(CO)*": "Ru to 2 Ru; Cl to 1 Ru (×2); Ru to a spectator's O", "CO*": "C to 1 Ru"}, "along_the_path": {"before": {"eV_against_the_top_on_the_structures_mesh": -0.72, "parting_Ru1–C2_Å": 1.95, "bonded": "Ru to 2 Ru; C to 1 Ru; Cl to 1 Ru"}, "top": {"eV_against_the_top_on_the_structures_mesh": 0.0, "parting_Ru1–C2_Å": 2.99, "bonded": "Ru to 2 Ru; C to 1 Ru; Cl to 1 Ru"}, "after": {"eV_against_the_top_on_the_structures_mesh": -0.36, "parting_Ru1–C2_Å": 3.99, "bonded": "Ru to 3 Ru; C to 1 Ru; Cl to 1 Ru; Ru to a spectator's O"}}, "at_the_top": {"bonds_to_the_slab_Å": {"Ru1–Ru(s)": [2.41, 2.96], "C2–Ru(s)": [1.91], "Cl7–Ru(s)": [2.44]}, "own_bonds_Å": {"C2–O3": 1.15, "Ru1–C4": 1.84, "C4–O5": 1.15, "Ru1–Cl6": 2.25, "Ru1–Cl7": 2.35}, "bader_charge_e": -0.19, "bader_charges_e": {"Ru1": 0.71, "C2": 0.9, "O3": -1.06, "C4": 0.98, "O5": -1.05, "Cl6": -0.31, "Cl7": -0.36}, "work_function_eV": {"the_layer_alone": 6.38, "with_it": 6.41}, "wavenumbers_cm-1": "55i 39 69 74 88 95 107 126 149 165 193 286 354 369 378 406 424 468 512 1960 1999", "to_the_nearest_spectators_Å": ["C2–O(l) 2.73", "Cl6–O(l) 2.84", "Cl7–O(l) 2.95"], "structure_Å": "Ru1 0.00 0.00 2.13; C2 2.09 2.11 1.84; O3 2.40 2.46 2.89; C4 1.56 -0.31 3.07; O5 2.50 -0.53 3.70; Cl6 -0.98 -1.43 3.56; Cl7 -1.20 2.01 2.36; Ru(s) 0.36 -0.70 -0.14; Ru(s) -1.03 1.69 -0.06; Ru(s) 1.69 1.67 0.02; O(l) 1.68 4.72 1.18; O(l) -2.30 -2.20 1.17; O(l) -1.01 4.70 1.18"}}, "doubts": ["Some of these results are doubtful; see the notes after them."], "notes_on_the_results": {"doubts": ["In rev-vdW-DF2 1 of 5 starts of RuCl2(CO)* on the clean face didn't stay as they were. The lowest of those became RuCl(CO)* + Cl*, 0.30 eV below the given state, which may be short-lived."]}, "run_times": ["a search for a fragment's layers with the learned potential PET-MAD (82 atoms): 707 s on 16 vCPUs (AMD EPYC).", "anneals by molecular dynamics, and relaxations with a learned potential, and not DFT (74 atoms): 107 s on one shared H100.", "relaxations with a learned potential, and not DFT (74 atoms): 1 s on one shared H100.", "rev-vdW-DF2 relaxation of a slab in our DFT code, 4 runs (74 atoms): 36 to 42 s each on 16 vCPUs (AMD EPYC).", "rev-vdW-DF2 single point on a slab in our DFT code, with a search for lower electronic states, 4 runs (74 to 81 atoms): 19 to 1,664 s each on 16 vCPUs (AMD EPYC, Intel Xeon).", "a search for a fragment's poses with the learned potential PET-MAD (71 atoms): 503 s on 16 vCPUs (AMD EPYC).", "a search for a step's saddles with the learned potential PET-MAD, 2 runs (71 to 81 atoms): 1,250 to 1,793 s each on 16 vCPUs (AMD EPYC, Intel Xeon).", "a search for a fragment's poses among spectators with the learned potential PET-MAD (81 atoms): 231 s on 16 vCPUs (Intel Xeon).", "rev-vdW-DF2 search for a saddle and its ends in our DFT code, with the learned potential PET-MAD choosing the steps (81 atoms): 926 s on 16 vCPUs (AMD EPYC).", "r²SCAN+rVV10 single point on a slab in our DFT code, with a search for lower electronic states, 2 runs (74 to 81 atoms): 116 to 643 s each on 16 vCPUs (AMD EPYC, Intel Xeon).", "optB88-vdW single point on a slab in our DFT code, with a search for lower electronic states, 2 runs (74 to 81 atoms): 38 to 56 s each on 16 vCPUs (AMD EPYC).", "RPBE single point on a slab in our DFT code, with a search for lower electronic states, 2 runs (74 to 81 atoms): 33 to 66 s each on 16 vCPUs (AMD EPYC, Intel Xeon).", "rev-vdW-DF2 force constants of an adsorbate by finite differences in our DFT code, 2 runs (81 atoms): 346 to 450 s each on 16 vCPUs (AMD EPYC)."]}